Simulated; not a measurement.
{"formula": "Sc3Pd2Ag", "space_group": "P4/mmm", "property": "relaxed structure and formation energy", "method": {"name": "r²SCAN", "program": "dft", "known_error": "On alloys and other crystals with few anions or none in our tests, it missed measured formation enthalpies by 0.05 eV per atom and volumes by 1.5% on average. Its competing phases and elements may have used one too. Put on one zero, their energies agreed within 0.13 meV per atom in nine of ten, but about one magnetic run in fifty ended in another state."}, "notes": ["A learned potential took the relaxation's first steps, and DFT finished it. No distortion of lower symmetry was looked for, except any that an order of spins or orbitals brings, so the crystal may be unstable against one.", "The hull is built from a list of measured and predicted phases of these elements, in the same method. Most of those were relaxed by a learned potential and then loosely by DFT, which in a few left the potential's cell as it was.", "In our tests the cohesive energies of 22 transition metals missed by 0.4 eV per atom on average, and a compound carries its elements' errors in proportion.", "The states at the Fermi level are averaged over about 0.1 eV.", "A label such as Sc1 counts that element's sites, in the structure's order.", "The formation energy is relative to hcp Sc (ferromagnetic in r²SCAN, unlike the real metal; the moments lower it by about 40 meV per atom), fcc Pd (ferromagnetic in r²SCAN, unlike the real metal; the moments lower it by about 10 meV per atom) and fcc Ag.", "Our list of phases has no other structure of this formula, so none was compared."], "values": {"formation_energy_eV_per_atom": -0.696, "energy_above_hull_meV_per_atom": 0, "cohesive_energy_eV_per_atom": 4.55, "band_gap_eV": 0.0, "states_at_fermi_level_per_eV_per_atom": 0.67, "unenhanced_sommerfeld_coefficient_mJ_per_K2_per_mol_of_atoms": 1.58, "density_g_per_cm3": 6.8, "volume_Å3_per_atom": 18.54, "magnetic_order": "none", "dimensions_of_bonding": 3, "is_polar": false, "nearest_neighbours_Å": {"Sc–Pd": 2.85, "Sc–Ag": 2.96}, "neighbours": {"Sc1": "8 Pd at 2.86 Å and 6 Sc (2 at 3.26 and 4 at 3.31 Å)", "Sc2": "4 Pd at 2.85 Å, 4 Ag at 2.96 Å and 6 Sc (1 at 3.26, 4 at 3.31 and 1 at 3.61 Å)", "Pd": "8 Sc (4 at 2.85 and 4 at 2.86 Å), 5 Pd (1 at 3.28 and 4 at 3.31 Å) and 1 Ag at 3.43 Å", "Ag": "8 Sc at 2.96 Å, 4 Ag at 3.31 Å and 2 Pd at 3.43 Å"}, "lowest_mixture_of_other_formulas": [{"formula": "Sc4Pd3Ag", "space_group": "P4/mmm", "share_of_atoms": 0.889, "formation_energy_eV_per_atom": -0.748, "structure_is_by_analogy": true}, {"formula": "ScAg", "space_group": "Pm-3m", "share_of_atoms": 0.111, "formation_energy_eV_per_atom": -0.266, "structure_is_from": "the Materials Project"}], "energy_above_that_mixture_meV_per_atom": -2}, "structure": {"cell": {"a": 3.312, "c": 10.136}, "sites": [["Sc", "1a", 0, 0, 0], ["Sc", "2g", 0, 0, 0.3219], ["Pd", "2h", 0.5, 0.5, 0.1616], ["Ag", "1d", 0.5, 0.5, 0.5]], "relaxed_in": "r²SCAN", "before_relaxation": {"source": "a guess, made by putting other elements into another crystal's structure, and relaxing or resizing it with learned potentials", "space_group": "P4/mmm", "cell": {"a": 3.305, "c": 10.154}, "sites": [["Sc", "1a", 0, 0, 0], ["Sc", "2g", 0, 0, 0.3217], ["Pd", "2h", 0.5, 0.5, 0.1606], ["Ag", "1d", 0.5, 0.5, 0.5]]}}, "notes_on_the_results": {"notes": ["The relaxed crystal is itself among the listed phases, one built by analogy with a form of Sc₃Pd₂Cu.", "No lower state came from starting with parallel or opposed spins."]}, "run_times": {"relaxation_and_ground_state": ["The learned potential PET-MAD, first guess at the structure, which DFT may not use (6 atoms): 9 s on 4 vCPUs (Intel Xeon).", "r²SCAN single point, 18 runs: from 11 s (6 atoms, 288 k-points, light settings) to 34 s (12 atoms, 144 k-points, spin-polarised, light settings) on 4 vCPUs (AMD EPYC), summing to 5.3 min.", "r²SCAN relaxation (6 atoms, 324 k-points, 5 steps): 15 s on 4 vCPUs (AMD EPYC).", "r²SCAN relaxation (6 atoms, 768 k-points, 5 steps): 10 s on 16 vCPUs (AMD EPYC).", "r²SCAN single point with band energies (6 atoms, 392 k-points, bands at 196 k-points): 25 s on 4 vCPUs (AMD EPYC).", "Together these used 27 vCPU-minutes."]}}